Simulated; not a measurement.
{"formula": "Mg2Al2Te2S3", "space_group": "P-3m1", "property": "infrared spectrum", "method": {"name": "r²SCAN+rVV10, from the harmonic vibrations at Γ and the Born charges, with the response to a field in r²SCAN", "program": "dft", "known_error": "In our tests of r²SCAN on 200 measured infrared and Raman lines of 41 crystals, half of the frequencies were within 1.6% and nine in ten within 7%, soft ones worst, but no intensity was compared with a measurement."}, "notes": ["By symmetry, the optical modes are 4A1g + 4Eg, seen in Raman spectra alone; and 4A2u + 4Eu, seen in infrared spectra alone.", "Only a few kinds of bond are examined in naming a mode's motion, so it may also stretch others.", "The lines are at their harmonic, transverse frequencies. Stability away from Γ wasn't calculated. Intensities are areas, averaged over directions and for a mole of the formula as it's written. A relative one has the largest as 100, and is null where symmetry forbids the line. Brackets give the direction of the field that is absorbed. Only the main shares of the kinetic energy are given.", "The values leave out spin–orbit coupling.", "The remaining notes are on the crystal's structure and ground state.", "The gap in r²SCAN+rVV10 is typically 20 to 30% too narrow, by our tests.", "With spin–orbit coupling a gap in r²SCAN+rVV10 is usually too narrow, so it needn't be nearer the real one than the gap without."], "caution": "Some of these results are doubtful; see the notes after them.", "values": {"infrared_active_lines": 8, "strongest_line_cm-1": 279, "its_intensity_km_per_mol": 1210, "total_intensity_km_per_mol": 3896, "highest_polar_longitudinal_frequency_cm-1": 570, "lines": [{"frequency_cm-1": 32, "symmetry": "Eg", "relative_intensity": null, "raman_active": true, "kinetic_energy": "Te 81%, Al 16%"}, {"frequency_cm-1": 54, "symmetry": "Eu (⊥ c)", "relative_intensity": 0, "raman_active": false, "kinetic_energy": "S 41%, Te 27%, Mg 27%"}, {"frequency_cm-1": 68, "symmetry": "A1g", "relative_intensity": null, "raman_active": true, "kinetic_energy": "Te 78%"}, {"frequency_cm-1": 93, "symmetry": "Eg", "relative_intensity": null, "raman_active": true, "kinetic_energy": "S 59%, Mg 38%"}, {"frequency_cm-1": 132, "symmetry": "Eu (⊥ c)", "relative_intensity": 27, "raman_active": false, "kinetic_energy": "S 93%", "motion": "stretches Mg–S"}, {"frequency_cm-1": 147, "symmetry": "A2u (∥ c)", "relative_intensity": 0, "raman_active": false, "kinetic_energy": "Te 34%, S 34%, Mg 32%"}, {"frequency_cm-1": 221, "symmetry": "Eu (⊥ c)", "relative_intensity": 91, "raman_active": false, "kinetic_energy": "Mg 55%, S 44%", "motion": "stretches Mg–S"}, {"frequency_cm-1": 226, "symmetry": "A1g", "relative_intensity": null, "raman_active": true, "kinetic_energy": "S 40%, Mg 24%, Te 19%", "motion": "shifts AlS groups"}, {"frequency_cm-1": 228, "symmetry": "Eg", "relative_intensity": null, "raman_active": true, "kinetic_energy": "Mg 61%, S 38%", "motion": "stretches Mg–S"}, {"frequency_cm-1": 270, "symmetry": "A2u (∥ c)", "relative_intensity": 5, "raman_active": false, "kinetic_energy": "S 72%, Al 20%"}, {"frequency_cm-1": 279, "symmetry": "Eu (⊥ c)", "relative_intensity": 100, "raman_active": false, "kinetic_energy": "Al 83%, Te 16%", "motion": "stretches Al–Te"}, {"frequency_cm-1": 279, "symmetry": "Eg", "relative_intensity": null, "raman_active": true, "kinetic_energy": "Al 83%, Te 16%", "motion": "stretches Al–Te"}, {"frequency_cm-1": 300, "symmetry": "A2u (∥ c)", "relative_intensity": 54, "raman_active": false, "kinetic_energy": "Mg 57%, S 38%", "motion": "stretches Mg–S"}, {"frequency_cm-1": 330, "symmetry": "A1g", "relative_intensity": null, "raman_active": true, "kinetic_energy": "Mg 74%", "motion": "stretches Mg–S"}, {"frequency_cm-1": 544, "symmetry": "A2u (∥ c)", "relative_intensity": 45, "raman_active": false, "kinetic_energy": "Al 64%, S 35%", "motion": "stretches Al–S"}, {"frequency_cm-1": 569, "symmetry": "A1g", "relative_intensity": null, "raman_active": true, "kinetic_energy": "Al 61%, S 38%", "motion": "stretches Al–S"}]}, "structure": {"cell": {"a": 3.939, "c": 16.065}, "sites": [["Mg", "2d", "1/3", "2/3", 0.0915], ["Al", "2d", "1/3", "2/3", 0.6945], ["Te", "2d", "1/3", "2/3", 0.3868], ["S", "1a", 0, 0, 0], ["S", "2d", "1/3", "2/3", 0.8296]], "relaxed_in": "r²SCAN+rVV10", "starting_structure": "a calculated one, made by putting other elements into a structure from the Materials Project or the Crystallography Open Database and relaxing it with the learned potential PET-OMat"}, "ground_state": {"method": "r²SCAN+rVV10", "program": "dft", "energy_above_hull_meV_per_atom": 34, "magnetic_order": "none"}, "notes_on_the_results": {"notes": ["The second strongest line, at 221 cm⁻¹, is 91% as strong as the strongest, so a small error could make them change places.", "The Born charges, as means over directions and each element's atoms, are 2.37 for Mg, 2.29 for Al, −1.49 for Te and −2.12 for S. A line's dipole needn't follow from the mean Born charges, since their principal values run from −1.92 to −0.62 for Te and from −2.57 to −1.65 for S."]}, "run_times": {"this_property": ["r²SCAN+rVV10 finite-difference Γ-point phonons with their ground state (9 atoms, 72 k-points): 23 s on 16 vCPUs (Intel Xeon).", "r²SCAN DFPT permittivity and Born charges with their ground state (9 atoms, 72 k-points, 300-point k-mesh for the density and further k-points of its own for the field's response): 52 s on 4 vCPUs (Intel Xeon 6975P-C).", "Together these used 9.6 vCPU-minutes."]}}